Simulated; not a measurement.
{"formula": "Ba6Pb2NF", "space_group": "Fm-3m", "property": "optical response and colour of a metal", "method": {"name": "r²SCAN+rVV10", "program": "dft", "known_error": "In our tests on 21 metals, its reflectance near 633 nm missed the measured one by 4 percentage points in the median, but by 19 to 28 in copper, TiN and AuAl₂, and in an earlier test by 38 in VN."}, "notes": ["The spectrum is that of independent particles, without local fields or spin–orbit coupling. The free electrons' damping isn't calculated, but taken as 0.1 eV. The transitions between bands are smeared by 0.1 eV, and their lifetimes, which would smooth peaks and dips, are left out.", "A reflectance is a flat surface's at normal incidence, and the colour is that of its mirror reflection in daylight. They and ε are means over polarisations. The film is free-standing and has that mean ε, and the sunlight is AM1.5G. The sphere is far smaller than the wavelength, and a value for a range is a mean over photon energy. The dip is the lowest clear local minimum from 390 to 750 nm, and its place is only rough."], "caution": "Some of these results are doubtful; see the notes after them.", "values": {"unscreened_plasma_energy_of_free_electrons_eV": null, "lowest_plasmon_eV": null, "interband_onset_eV": null, "reflectance_percent": {"450 nm": 37, "550 nm": 40, "633 nm": 42, "650 nm": 41}, "permittivity_at_633_nm": {"ε1": 7.8, "ε2": 14}, "dip_in_reflectance": {"wavelength_nm": 460, "reflectance_percent": 37}, "interband_ε2": {"0.5 eV": 15, "0.75 eV": 14, "1 eV": 13, "1.25 eV": 11, "1.5 eV": 11, "2 eV": 14, "3 eV": 11, "5 eV": 4.3}, "colour_CIELAB": {"L*": 70, "a*": 0, "b*": 4, "C*": 4}, "sunlight_absorbed_by_an_opaque_piece_percent": 60, "daylight_through_a_10_nm_film_percent": 35, "absorption_of_a_small_sphere_in_water_um2_per_um3": {"400 to 700 nm": 16, "700 to 1350 nm": 5.4}, "mean_interband_ε2_from_800_to_2500_nm": 13}, "structure": {"cell": {"a": 11.029}, "sites": [["Ba", "24e", 0.2424, 0, 0], ["Pb", "8c", 0.25, 0.25, 0.25], ["N", "4a", 0, 0, 0], ["F", "4b", 0.5, 0.5, 0.5]], "relaxed_in": "r²SCAN+rVV10", "starting_structure": "a calculated one from the Alexandria database"}, "ground_state": {"method": "r²SCAN+rVV10", "program": "dft", "energy_above_hull_meV_per_atom": 0, "magnetic_order": "none"}, "notes_on_the_results": {"notes": ["In this method it is a semimetal, whose few free carriers depend on how the Fermi level is smeared. Their plasma energy comes out about 0.4 eV, which is too rough to count as a value, and the plasmon gets none either.", "Up to 8 eV, the mean ε₂ of the transitions between bands has local peaks of 14 at 2.0 eV and 3.5 at 7.6 eV. It is already over 1 at 0.3 eV, the lowest energy that is looked at, so no onset is given.", "The absorption of a small sphere of it in water has no strong, clear peak between 0.5 and 5 eV, but rises to 109 μm² per μm³ by 5 eV. The sphere's plasmon needs ε₁ near −3.5 and a small ε₂.", "The remaining notes are on the crystal's structure and ground state.", "The ground state's bands, in r²SCAN+rVV10, touch or overlap only slightly, and that functional can close a real gap."]}, "run_times": {"this_property": ["r²SCAN+rVV10 single point with independent-particle optics (10 atoms, 6×6×6 k-mesh, 170 bands, k·p interpolation between the k-points): 89 s on 4 vCPUs (Intel Xeon)."]}}